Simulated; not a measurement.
{"material": "amorphous B₆₈Al₃₂ oxynitride with 38% N", "family": "silicate glasses and oxynitrides", "design": {"base": "B", "second": "Al", "second_percent": 32, "third": null, "third_percent": 0, "fourth": null, "fourth_percent": 0, "nitrogen": 38}, "nominal_atomic_percent": {"Al": 14.16, "B": 30.08, "N": 21.19, "O": 34.57}, "method": "One cell of this glass, which learned potentials quenched from the melt and DFT then relaxed. One cell's values scatter about the glass's. Springs kept the hot anions from pairing. So fast a quench leaves more disorder than a real glass has, and the composition may really crystallise or unmix. VASP then calculated the cells in r²SCAN+rVV10 at one k-point, without spin. A cell counts as relaxed if no force is over 0.15 eV/Å. A learned potential proposes how the ions follow a strain or a field, and directions in which it slides are pinned. That can leave one cell's modulus a fifth too high. The moduli are Voigt's averages, an upper bound. Neighbours are counted within 1.32 times the cation's usual distance to its three nearest anions, and their means are over the cations. The mean bond length averages each kind of bond's median. The formation energy is from the elements' crystals and molecules, whose runs had their own cutoff and k-meshes, with no correction. The electrons' responses are plain r²SCAN's. The spectrum is of independent electrons on a finer mesh, with the empty bands raised by HSE06's shift. Tauc's line is fitted where α is 30,000 to 200,000 per cm, and no gap is given where it ends well below the cells' lowest transitions. The index is at 633 nm, from ε∞ in a finite field, with that spectrum's dispersion.", "check_against_measurements": {"summary": "Against measurements on dense films and bulk glasses of oxides and oxynitrides, this method's mean error, and its root-mean-square error in a change, were: density 1% low and 5% (45 cases); Young's modulus 18% low and 21% (29 cases); index 1% high and 3% (34 cases); dielectric constant κ 3% low and 37% (76 cases); Tauc gap 13% low and 23% (31 cases, and 1 with no value). Over amorphous materials of all sorts, they were 1% high and 2% for 50 bond lengths, and 1% high and 13% for 53 coordination numbers. No formation energy or thermal conductivity was compared.", "properties": {"density": {"bar": "met", "least_change_taken_as_resolved": "12%"}, "Young's modulus": {"bar": "missed, with an error in a change of 21% (23% among films), against a bar of 11% and 64% for predicting no change", "least_change_taken_as_resolved": "26%"}, "refractive index": {"bar": "missed, with an error in a change of 4.1% among films, against a bar of 3.5% and 19% for predicting no change", "least_change_taken_as_resolved": "7%"}, "dielectric constant κ": {"bar": "missed, with an error in a change of 37% (45% among films), against a bar of 15% and 90% for predicting no change", "least_change_taken_as_resolved": "57%"}, "Tauc gap": {"bar": "missed, with an error in a change of 23%, against a bar of 9% and 39% for predicting no change", "least_change_taken_as_resolved": "26%"}, "mean bond length": {"bar": "missed, with an error in a change of 2.7% among films, against a bar of 2% and 22% for predicting no change", "least_change_taken_as_resolved": "4%"}, "mean coordination number": {"bar": "missed, with an error in a change of 13% (15% among films), against a bar of 10% and 69% for predicting no change", "least_change_taken_as_resolved": "17%"}}}, "atoms_in_the_cell": {"Al": 14, "B": 31, "N": 21, "O": 36}, "density_g_per_cm3": 2.488, "mean_coordination": 3.489, "mean_bond_length_angstrom": 1.585, "formation_energy_ev_per_atom": -2.045, "failures": ["It gave no elastic constants. They came out unstable, which this method's noise can cause."], "structure_from_the_learned_potential": {"cubic_cell_side_angstrom": 10.181, "positions_angstrom": {"Al": [[5.193, 1.559, 3.305], [4.5, 0.96, 0.4], [3.98, 5.596, 2.053], [6.333, 2.092, 8.569], [3.091, 5.438, 5.48], [2.591, 0.176, 2.254], [0.709, 2.88, 2.926], [6.877, 5.052, 8.575], [9.8, 9.748, 1.078], [7.404, 5.178, 5.278], [1.357, 4.168, 0.423], [1.647, 0.067, 6.86], [5.2, 7.412, 0.654], [9.84, 6.632, 9.76]], "B": [[6.616, 10.093, 9.734], [7.685, 9.734, 5.051], [9.795, 9.097, 5.209], [7.277, 1.306, 1.434], [1.352, 9.096, 3.575], [4.241, 0.337, 5.708], [5.326, 6.182, 6.588], [4.99, 3.756, 0.243], [3.147, 2.743, 6.417], [3.971, 3.882, 4.145], [7.402, 3.264, 3.28], [8.536, 7.198, 1.365], [7.504, 2.591, 5.905], [9.788, 1.251, 6.627], [9.451, 6.37, 6.965], [3.602, 8.092, 6.252], [8.994, 4.673, 1.715], [1.134, 3.004, 8.025], [9.206, 4.456, 8.263], [7.105, 9.468, 7.432], [1.147, 7.369, 5.796], [6.529, 7.841, 9.001], [0.331, 5.045, 5.2], [9.618, 2.625, 4.785], [6.707, 6.928, 2.984], [2.443, 9.364, 9.576], [8.651, 0.871, 3.182], [2.286, 6.997, 0.104], [0.586, 1.502, 9.195], [3.58, 0.746, 7.945], [3.271, 3.02, 1.956]], "N": [[0.892, 9.451, 2.306], [6.105, 8.809, 9.98], [0.02, 10.173, 6.015], [8.925, 5.885, 1.003], [3.676, 3.695, 5.513], [8.89, 2.213, 6.001], [6.439, 1.178, 0.247], [0.56, 1.574, 7.683], [1.204, 2.748, 9.534], [4.187, 3.015, 3.091], [6.412, 5.478, 6.824], [8.413, 0.586, 1.773], [0.315, 3.773, 4.562], [3.316, 1.208, 6.514], [1.393, 5.985, 5.349], [2.677, 9.923, 8.32], [3.479, 6.885, 0.789], [9.635, 1.77, 3.611], [7.222, 3.434, 4.676], [4.132, 6.741, 6.349], [8.947, 5.954, 8.253]], "O": [[0.094, 7.422, 6.816], [7.061, 8.149, 7.782], [0.186, 0.413, 9.862], [2.56, 9.635, 3.934], [8.14, 3.755, 8.751], [7.721, 7.642, 2.331], [5.195, 4.773, 1.048], [4.074, 2.725, 0.614], [0.215, 4.109, 7.77], [5.055, 0.805, 4.806], [2.626, 4.305, 1.672], [7.151, 0.226, 8.459], [7.98, 4.222, 2.495], [3.029, 10.009, 0.459], [6.233, 6.561, 9.427], [5.679, 3.699, 9.21], [7.023, 9.949, 6.207], [7.63, 0.448, 4.062], [9.159, 8.119, 0.446], [1.76, 8.143, 9.693], [2.387, 3.298, 7.396], [4.397, 9.185, 6.15], [6.874, 6.355, 4.16], [6.746, 2.209, 2.496], [2.23, 8.254, 6.264], [6.596, 2.445, 6.893], [5.5, 6.936, 2.322], [8.533, 8.667, 4.949], [9.187, 5.539, 5.8], [3.838, 5.297, 3.818], [0.002, 3.927, 1.621], [4.457, 0.497, 2.132], [4.631, 1.197, 8.705], [2.139, 2.037, 2.171], [1.317, 5.925, 10.063], [0.605, 8.28, 4.569]]}}, "structure_relaxed_by_dft": {"cubic_cell_side_angstrom": 10.185, "positions_angstrom": {"Al": [[5.198, 1.546, 3.308], [4.493, 0.948, 0.399], [3.981, 5.605, 2.063], [6.307, 2.076, 8.565], [3.099, 5.44, 5.489], [2.589, 0.178, 2.248], [0.711, 2.892, 2.924], [6.858, 5.035, 8.595], [9.802, 9.753, 1.071], [7.413, 5.19, 5.287], [1.357, 4.17, 0.433], [1.644, 0.054, 6.851], [5.197, 7.422, 0.654], [9.859, 6.668, 9.758]], "B": [[6.631, 10.093, 9.74], [7.684, 9.733, 5.038], [9.795, 9.083, 5.21], [7.278, 1.315, 1.427], [1.357, 9.091, 3.564], [4.259, 0.34, 5.716], [5.336, 6.189, 6.599], [4.991, 3.746, 0.263], [3.168, 2.746, 6.439], [3.979, 3.871, 4.161], [7.388, 3.28, 3.282], [8.529, 7.2, 1.364], [7.513, 2.595, 5.912], [9.792, 1.243, 6.627], [9.461, 6.401, 6.962], [3.616, 8.104, 6.261], [8.991, 4.685, 1.711], [1.135, 3.007, 8.037], [9.222, 4.486, 8.272], [7.118, 9.47, 7.429], [1.151, 7.386, 5.777], [6.534, 7.84, 9.004], [0.332, 5.059, 5.198], [9.618, 2.632, 4.777], [6.695, 6.939, 2.997], [2.415, 9.368, 9.578], [8.655, 0.884, 3.172], [2.281, 6.99, 0.101], [0.599, 1.499, 9.2], [3.569, 0.737, 7.949], [3.272, 3.015, 1.972]], "N": [[0.891, 9.446, 2.3], [6.1, 8.811, 9.974], [0.014, 10.167, 6.011], [8.932, 5.897, 0.994], [3.707, 3.703, 5.54], [8.899, 2.217, 5.997], [6.441, 1.171, 0.243], [0.569, 1.571, 7.677], [1.199, 2.749, 9.542], [4.174, 3.0, 3.111], [6.418, 5.474, 6.838], [8.416, 0.6, 1.759], [0.318, 3.781, 4.559], [3.324, 1.207, 6.518], [1.396, 5.994, 5.351], [2.665, 9.921, 8.321], [3.477, 6.885, 0.78], [9.641, 1.781, 3.6], [7.224, 3.443, 4.679], [4.132, 6.748, 6.369], [8.979, 5.989, 8.251]], "O": [[0.092, 7.463, 6.791], [7.059, 8.15, 7.779], [0.216, 0.389, 9.858], [2.575, 9.627, 3.922], [8.156, 3.794, 8.782], [7.714, 7.643, 2.334], [5.198, 4.764, 1.072], [4.08, 2.709, 0.633], [0.221, 4.115, 7.771], [5.08, 0.808, 4.815], [2.631, 4.308, 1.678], [7.177, 0.225, 8.462], [7.978, 4.226, 2.486], [3.017, 10.012, 0.457], [6.241, 6.554, 9.442], [5.676, 3.685, 9.226], [7.04, 9.957, 6.204], [7.638, 0.437, 4.042], [9.151, 8.137, 0.443], [1.737, 8.137, 9.699], [2.404, 3.3, 7.419], [4.421, 9.192, 6.167], [6.86, 6.366, 4.178], [6.738, 2.214, 2.497], [2.241, 8.277, 6.252], [6.604, 2.451, 6.908], [5.486, 6.947, 2.328], [8.535, 8.662, 4.941], [9.192, 5.557, 5.796], [3.828, 5.297, 3.824], [0.002, 3.939, 1.623], [4.461, 0.491, 2.131], [4.631, 1.176, 8.712], [2.132, 2.03, 2.176], [1.315, 5.919, 10.075], [0.609, 8.278, 4.557]]}}, "run_times": ["melt and quench on the learned potential PET-MAD-S 1.6 (with VASP's single points, to correct its pressure), 6 runs (95 to 104 atoms): 4,840 to 8,359 s each on 4 vCPUs (AMD EPYC).", "r²SCAN+rVV10 relaxation in VASP, 6 runs (95 to 104 atoms): 154 to 481 s each on 16 vCPUs (AMD EPYC, Intel Xeon).", "r²SCAN response to a field in VASP, 4 runs (95 to 104 atoms): 687 to 1,040 s each on 16 vCPUs (AMD EPYC).", "r²SCAN response to a field in VASP (again, by damped steps, as the Born charges had missed their sum rule) (104 atoms): 675 s on 16 vCPUs (Intel Xeon).", "r²SCAN+rVV10 force constants in VASP, 4 runs (95 to 104 atoms): 441 to 567 s each on 16 vCPUs (AMD EPYC).", "r²SCAN+rVV10 elastic constants in VASP, 5 runs (95 to 104 atoms): 520 to 950 s each on 16 vCPUs (AMD EPYC, Intel Xeon).", "HSE06 levels in VASP, 4 runs (95 to 104 atoms): 85 to 105 s each on 16 vCPUs (AMD EPYC, Intel Xeon).", "r²SCAN optical spectrum in VASP, 4 runs (95 to 104 atoms): 218 to 407 s each on 16 vCPUs (AMD EPYC, Intel Xeon).", "r²SCAN+rVV10 elastic constants in VASP, with no result: 988 s on 16 vCPUs (AMD EPYC)."]}